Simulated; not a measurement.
{"subject": "GaAs with O on 6.25% of the As sites (1.4×10²¹ cm⁻³)", "series": ["Dopants on 6.25% of the As sites of GaAs (1.4×10²¹ cm⁻³)", "O on As in GaAs"], "host": {"name": "GaAs", "space_group": "F-43m", "conventional_vectors_ang": {"a": [5.668, 0.0, 0.0], "b": [0.0, 5.668, 0.0], "c": [0.0, 0.0, 5.668]}, "about": "Its lattice was relaxed beforehand in our DFT code, with r²SCAN.", "conduction_edge_at": "Γ", "valence_edge_at": "Γ"}, "cell": {"about": "One neutral dopant in a periodic cell with the undoped lattice, so the dopants form an ordered array, all of them substitutional, with no pairs, clusters or compensating defects. It doesn't show whether so much can be dissolved, or how much of it would be active in a real sample. In particular, one neutral dopant can't form a negative DX centre by taking another's electron.", "formula": "Ga16As15O", "nearest_dopants_apart_ang": 9.8, "vectors_ang": [[-5.668, 5.668, 5.668], [5.668, -5.668, 5.668], [5.668, 5.668, -5.668]]}, "structure": {"method": "r²SCAN in VASP 6.6.1 (our patched build), on a k-mesh of 3×3×3, through Γ, with our own optimiser. PBEsol first relaxed 6 starts with no symmetry in a cell of 64 atoms: the dopant on its site, with its neighbours moved out or in, with a bond broken in either of two ways, and shaken. r²SCAN then relaxed the lowest few there, each with the symmetry that it nearly had, and the best once more with no symmetry and a bond stretched. The lowest, and up to three others that might be lower at this concentration, were then relaxed in this cell. A form with less symmetry is taken only if it's lower by about 0.03 eV. In r²SCAN, a dopant whose valence differs from the replaced atom's began with a moment, and unless one is given lost it, or was lower without it. A hybrid's own relaxation, which wasn't run, might trap a carrier that this leaves free.", "site": "As site, beside 4 Ga", "point_group": "-43m", "keeps_the_site's_symmetry": true, "dopant's_move_ang": 0.0, "bonds_ang": ["Ga 2.166", "Ga 2.166", "Ga 2.166", "Ga 2.166"], "the_replaced_atom's_bonds_ang": ["Ga 2.454", "Ga 2.454", "Ga 2.454", "Ga 2.454"], "atoms_near_the_dopant_ang": ["O 0.000 0.000 0.000", "Ga -1.251 -1.251 -1.251", "Ga 1.251 1.251 -1.251", "Ga 1.251 -1.251 1.251", "Ga -1.251 1.251 1.251", "As -0.006 -2.784 2.784", "As -0.006 2.784 -2.784", "As -2.784 -0.006 2.784", "As 2.784 2.784 0.006", "As 2.784 0.006 2.784", "As -2.784 2.784 -0.006", "As 0.006 2.784 2.784", "As 0.006 -2.784 -2.784", "As 2.784 -0.006 -2.784", "As 2.784 -2.784 -0.006", "As -2.784 0.006 -2.784", "As -2.784 -2.784 0.006"]}, "lattice_strain": {"method": "r²SCAN in VASP 6.6.1 (our patched build): the doped cell's stress, less the undoped cell's and corrected for the plane waves' cutoff and the forces left on its atoms, over the host's stiffness. This is the strain that would free the cell, to first order, averaged over the dopant's orientations. It includes the free carriers' own effect. The bands below are at the undoped lattice, and the gap's further change is the undoped host's under this strain, in r²SCAN.", "known_error": "Against measured lattices, for 17 dopants in Si, Ge, diamond, GaAs, GaSb and two oxides, the median error in the strain over the dopants' density was 0.25 Å³, or 9%, with every sign right, which passed our check. In those oxides, Nb's in SrTiO₃ was 1% too large, and Sn's in In₂O₃ 37% too small. It has no layered host.", "mean_linear_strain_percent": -0.915, "linear_strain_over_the_dopants'_density_ang3": -6.67, "gap's_further_change_eV": 0.22}, "bands": {"method": "Each method is a self-consistent run in VASP 6.6.1 (our patched build) on the structure above, with a Gaussian smearing of 0.08 eV and no spin–orbit coupling. Our own script unfolds its orbitals by projecting them on the host's Bloch states. A doped cell's band edge is where most of the weight of the host's edge state has gone, so the dopant's own states may lie in the gap beyond it. Where the dopant splits degenerate states, an edge or valley is the mean of those that fold onto one k-point of the cell. Changes are from the same cell with no dopant, and an edge's own shift is against the mean potential at the cores of the host's atoms beyond the dopant's neighbours. A share on an atom is that of the weight within all the atoms' spheres. Carriers count as free where over half of their orbital (or 35%, if that gives a whole number of them) lies on the host's few states nearest the edge, or nearly all on its nearest dozen, and the edge itself holds some. Two filled orbitals that share one such state evenly count as one. The plane waves reach 430 eV, with the PAW files As_GW, Ga_d_GW and O_GW. Levels are from the doped cell's valence edge, and their ranges are over the k-points that were run. The dopant's own are the states with over a quarter of their weight on it, within the energies that were looked at. For these levels, an edge that isn't well defined is taken as the undoped cell's, aligned by the potential at the cores, or, in a cell with no free carriers or partly filled band, as its lowest empty level, if that is higher.", "known_error": "Which of a dopant's carriers are bound, and its own levels, weren't checked against measurements, and one dopant in a cell can't be a mixture of charge states. Mo on 6.25% of In₂O₃'s In sites has no free electrons here in HSE06, though measured Mo-doped films have 2 to 5×10²⁰ cm⁻³. In our tests on F in ZnO and Al in Si, a cutoff of 620 eV with finer grids moved the meta-GGAs' change of gap, Fermi level and mass by at most 1%. For Al in 54 atoms of Si, a finer k-mesh moved HSE06's by 3%, 1% and under 1%. The array's shape matters. For 147 dopants in two shapes of cell, scaled to one concentration, r²SCAN's change of gap differed by a median of 0.012 eV (28% of it), and for one in ten by over 0.04 eV, or more than its own size. ", "HSE06, a screened hybrid": {"k_mesh": "2×2×2, shifted off Γ", "spin": "It was run without spin.", "outcome": "The dopant mixes so strongly with the host's conduction band that its electrons are neither clearly free nor clearly bound, so they are given no number, Fermi level or mass.", "undoped_gap_eV": 1.3, "conduction_edge": {"note": "It isn't well defined, since the dopant spreads its weight over levels that lie well apart.", "split_between": [{"shift_eV": -1.274, "weight_percent": 55}, {"shift_eV": 0.815, "weight_percent": 26}, {"shift_eV": 1.349, "weight_percent": 14}]}, "valence_edge": {"shift_eV": -0.154, "weight_kept_percent": 85, "on_the_dopant_percent": 1.9}, "next_valleys": [{"band": "conduction", "at": "L", "from_the_edge_when_undoped_eV": 0.414, "change_eV": null}], "impurity_bands_in_the_gap": [{"range_at_its_few_k_points_eV": [0.18, 1.45], "on_the_dopant_percent": 8, "on_its_neighbours_percent": 38, "can_hold_electrons": 2}], "energies_looked_at_eV": [-1.1, 5.0], "notes": ["Its k-mesh is too coarse to give a wide band's mean level or filling, and may part one such band into several entries."]}, "r²SCAN, a meta-GGA": {"k_mesh": "6×6×6, shifted off Γ", "spin": "It was run without spin.", "outcome": "The dopant mixes so strongly with the host's conduction band that its electrons are neither clearly free nor clearly bound, so they are given no number, Fermi level or mass.", "conduction_edge": {"note": "It isn't well defined, since the dopant spreads its weight over levels that lie well apart.", "split_between": [{"shift_eV": -1.158, "weight_percent": 57}, {"shift_eV": 0.862, "weight_percent": 27}, {"shift_eV": 1.352, "weight_percent": 11}]}, "valence_edge": {"shift_eV": -0.158, "weight_kept_percent": 84, "on_the_dopant_percent": 2.2}, "next_valleys": [{"band": "conduction", "at": "L", "from_the_edge_when_undoped_eV": 0.411, "change_eV": null}], "impurity_bands_in_the_gap": [{"mean_eV": 0.94, "range_eV": [0.0, 1.17], "filled_percent": 50, "on_the_dopant_percent": 8, "on_its_neighbours_percent": 35, "can_hold_electrons": 2}], "energies_looked_at_eV": [-1.1, 4.6]}, "TASK, a meta-GGA made for band gaps": {"k_mesh": "6×6×6, shifted off Γ", "spin": "It was run without spin.", "outcome": "The dopant mixes so strongly with the host's conduction band that its electrons are neither clearly free nor clearly bound, so they are given no number, Fermi level or mass.", "conduction_edge": {"note": "It isn't well defined, since the dopant spreads its weight over levels that lie well apart.", "split_between": [{"shift_eV": -1.296, "weight_percent": 54}, {"shift_eV": 0.935, "weight_percent": 34}]}, "valence_edge": {"shift_eV": -0.155, "weight_kept_percent": 85, "on_the_dopant_percent": 2.0}, "next_valleys": [{"band": "conduction", "at": "L", "from_the_edge_when_undoped_eV": 0.34, "change_eV": null}], "impurity_bands_in_the_gap": [{"mean_eV": 1.34, "range_eV": [0.4, 1.57], "filled_percent": 50, "on_the_dopant_percent": 8, "on_its_neighbours_percent": 36, "can_hold_electrons": 2}], "energies_looked_at_eV": [-1.2, 5.2]}, "LAK, a meta-GGA made for gaps and bonding": {"k_mesh": "6×6×6, shifted off Γ", "spin": "It was run without spin.", "outcome": "The dopant mixes so strongly with the host's conduction band that its electrons are neither clearly free nor clearly bound, so they are given no number, Fermi level or mass.", "conduction_edge": {"note": "It isn't well defined, since the dopant spreads its weight over levels that lie well apart.", "split_between": [{"shift_eV": -1.287, "weight_percent": 52}, {"shift_eV": 0.719, "weight_percent": 28}, {"shift_eV": 1.188, "weight_percent": 15}]}, "valence_edge": {"shift_eV": -0.147, "weight_kept_percent": 85, "on_the_dopant_percent": 2.1}, "next_valleys": [{"band": "conduction", "at": "L", "from_the_edge_when_undoped_eV": 0.276, "change_eV": null}], "impurity_bands_in_the_gap": [{"mean_eV": 1.16, "range_eV": [0.27, 1.37], "filled_percent": 50, "on_the_dopant_percent": 8, "on_its_neighbours_percent": 37, "can_hold_electrons": 2}], "energies_looked_at_eV": [-1.1, 4.9]}}, "run_times": ["PBEsol relaxation of a doped cell in VASP, 6 runs (64 atoms): 219 to 923 s each on 8 vCPUs (AMD EPYC, Intel Xeon).", "r²SCAN relaxation of a doped cell in VASP, 6 runs (64 atoms): 1,278 to 3,909 s each on 32 vCPUs (AMD EPYC, Intel Xeon).", "r²SCAN relaxation of a doped cell in VASP (32 atoms): 733 s on 8 vCPUs (AMD EPYC).", "r²SCAN bands of the doped cell in VASP (32 atoms): 782 s on 16 vCPUs (AMD EPYC).", "r²SCAN stress of the doped cell in VASP (32 atoms): 1,024 s on 16 vCPUs (AMD EPYC).", "r²SCAN stress of the undoped cell in VASP (32 atoms): 564 s on 16 vCPUs (Intel Xeon).", "r²SCAN bands of the undoped cell in VASP (32 atoms): 415 s on 32 vCPUs (AMD EPYC).", "TASK bands of the doped cell in VASP (32 atoms): 741 s on 16 vCPUs (AMD EPYC).", "TASK bands of the undoped cell in VASP (32 atoms): 639 s on 32 vCPUs (AMD EPYC).", "LAK bands of the doped cell in VASP (32 atoms): 469 s on 16 vCPUs (AMD EPYC).", "LAK bands of the undoped cell in VASP (32 atoms): 576 s on 32 vCPUs (AMD EPYC).", "HSE06 bands of the doped cell in VASP (32 atoms): 1,197 s on 32 vCPUs (Intel Xeon).", "HSE06 bands of the undoped cell in VASP (32 atoms): 1,080 s on 32 vCPUs (AMD EPYC)."]}